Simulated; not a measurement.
{"formula": "RbLiCoCl4", "space_group": "P2_1/m", "property": "band gap", "method": {"name": "HSE06, without phonons or spin–orbit coupling", "program": "dft", "known_error": "In our tests on 44 magnetic insulators of 3d metals, HSE06 missed the measured gap, mostly an edge of absorption, by 0.7 eV on average, and was usually too wide."}, "notes": ["Excitations within a partly filled d shell can absorb light far below this gap.", "Coordinates of k are in the reciprocal axes of the conventional cell.", "The remaining notes are on the crystal's structure and ground state.", "r²SCAN+U+rVV10 can choose the wrong magnetic order, or give one to a crystal that really has none."], "structure": {"cell": {"a": 5.954, "b": 6.89, "c": 8.697, "beta": 103.62}, "sites": [["Rb", "2e", 0.2771, 0.25, 0.4147], ["Li", "2e", 0.6367, 0.25, 0.0069], ["Co", "2e", 0.1373, 0.25, 0.8101], ["Cl", "2e", 0.0374, 0.25, 0.0439], ["Cl", "2e", 0.8399, 0.25, 0.5948], ["Cl", "4f", 0.3945, 0.0056, 0.7961]], "relaxed_in": "r²SCAN+U+rVV10 (U = 2.3 eV on Co)", "starting_structure": "a calculated one from the Alexandria database"}, "values": {"band_gap_eV": 4.5, "gap_type": "indirect, but nearly direct", "valence_top_at": "zone-boundary point k = (0, 0, 0.5)", "conduction_bottom_at": "zone-boundary point k = (0.5, 0, 0)", "least_direct_gap_eV": 4.52, "least_direct_gap_at": "zone-boundary point k = (0, 0, 0.5)", "sizes_of_the_largest_moments_within_atomic_spheres_μB": {"Co": 2.58}}, "ground_state": {"method": "r²SCAN+U+rVV10", "program": "dft", "energy_above_hull_meV_per_atom": 51, "band_gap_eV": 3.4, "magnetic_order": "antiferromagnetic"}, "run_times": {"this_property": ["HSE06 single point with band energies (14 atoms, 16 k-points, bands at 4 k-points, spin-polarised): 32 s on 16 vCPUs (Intel Xeon)."]}}